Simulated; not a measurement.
{"reaction": "[Si(H₃SiO₄)(OH)₃] + H₄SiO₄ ⇌ [Si(H₃SiO₄)₂(OH)₂] + H₂O", "what": "Exchange of hydroxide, oxide or water for H₄SiO₄, to give Si(IV) with 2 × silicate, at a net charge of 0", "ligand": {"name": "silicate", "as_a_neutral_molecule": "H₄SiO₄", "SMILES_without_its_movable_protons,_and_with_its_donors_numbered": "[O-:1][Si]([O-:2])([O-:3])[O-:4]"}, "about": "An equilibrium in water at 25 °C and infinite dilution, of the sort that decides what wet etches, cleans and polishes dissolve and keep in solution. A complex here has one central atom, and is given in its lowest form found, with whatever number of bound waters that has. Ions and ligands are crossed to fill series, so many of these species would really precipitate, polymerise or react further, or form too slowly to be seen, and none of that is considered.", "series": ["Exchange of hydroxide, oxide or water for H₄SiO₄, to give M(IV) with 2 × silicate, at a net charge of 0", "Exchange of hydroxide, oxide or water for L, with a charge of 0, to give Si(IV) with 2 × L, at a net charge of 0", "Exchange of hydroxide, oxide or water for H₄SiO₄, to give Si(IV) with n × silicate, at a net charge of 0", "Exchange of hydroxide, oxide or water for H₄SiO₄, to give Si(IV) with 2 × silicate, at a net charge of q"], "method": {"solvent": "There are two models of the water, both inside a continuum. The fuller one gives each solute 12 explicit outer waters, beyond any that are bound to its centre. The other has no outer waters. The continuum has no hydrogen bonds, and hydrates small or highly charged ions too weakly, so without outer waters a reaction that neutralises charge is often too favourable by many powers of ten.", "structures": "The learned potential OrbMol-v2, with a cheap continuum and corrections from DFT, searched the number of bound waters, the donors, the protons' places, the shape and the conformation. The lowest forms were then relaxed in B3LYP-D4 by PySCF, in C-PCM water with SMD's radii, with def2-SVP on H to F, def2-TZVP on heavier atoms (less the main groups' f functions), and diffuse functions on N, chalcogens and halogens. They were ranked by their free energy in ωB97M-V, the main method, less 8 kJ/mol for each bound water, which is our estimate of its gain from outer waters. The lowest was given outer waters, as were any close second and any likely form with one or two more bound waters, which may last only among outer ones. The lowest of those was then taken, by that method and the potential's vibrations, or by DFT's own where those were in doubt. It's used in every method. The model with no outer waters uses the form from which that cluster was begun, which needn't be its own lowest. Except under its clusters, a species is described below as it is with no outer waters.", "outer_waters": "The learned potential searched about 250 arrangements of the outer waters on that form, and B3LYP-D4 relaxed the whole of the likeliest cluster in which the solute keeps its protons and ligands. Its vibrations are from one-sided differences of DFT's forces, less the potential's estimate of their anharmonic error. A solute X has the chemical potential of X(H₂O)₁₂, less that of (H₂O)₁₂ at a twelfth of the liquid's concentration. One minimum so stands for the liquid's many arrangements. Bound waters may come off as it relaxes, which leaves more than 12 outer ones, and those further ones are subtracted at water's own chemical potential. The solute's conformation isn't searched again among the waters, so it may keep an inner hydrogen bond that they would really open. A free ligand, or an ion with only water's ligands, usually has the mean of two or three independent searches. Any CCSD(T) value with outer waters is ωB97M-V's, plus what CCSD(T) changes in the reaction without them, in which each proton is for this counted as H₃O⁺ less H₂O. There is none if a species has another form among the waters.", "free_energies": "All methods share the terms for nuclear motion: a rigid rotor with B3LYP-D4's unscaled harmonic vibrations, from differences of its forces, with Grimme's free-rotor entropy for modes under about 100 cm⁻¹. Small imaginary wavenumbers, which waters' nearly free turns often give, count as real. The terms include the spin's multiplicity and the symmetry number, which for a complex and its clusters is that of its donors on the nearest ideal polyhedron, halved if it's chiral and its ligand isn't. A linear complex has the whole molecule's, if that is larger. Other forms, conformers and orbital degeneracy aren't counted. Solutes are at 1 mol/L, and water is the pure liquid.", "energies": "Final energies are single points by PySCF, in the def2-TZVPD basis with density fitting, in SMD's continuum of water at 25 °C, with SMD18's radii for Br and I and at least 2 Å for each metal. Elements past Kr have def2's scalar-relativistic core potentials, and there is no other relativity, no spin–orbit coupling and no counterpoise correction. The second continuum is C-PCM, with 1.2 times the van der Waals radii (1.32 Å for H, and at least 2.4 Å for metals) and no surface tensions. The values in a vacuum are on the same structures. There most ions with two or more negative charges don't bind their last electrons, which only the basis holds in. CCSD(T) is a composite estimate of its basis limit in a vacuum, with ωB97M-V's solvation energy added: Hartree–Fock in quadruple zeta, MP2's correlation extrapolated from triple and quadruple zeta (both by PySCF), and Psi4's DLPNO-CCSD(T) less its local MP2 in triple zeta, with its normal cut-offs, but for a tight one on pairs and looser ones on triples. The bases are jun-cc-pV(n+d)Z for H, B to F and Al to Cl, cc-pwCVnZ for the d block, and aug-cc-pwCVnZ less its highest diffuse shell for the heavier p block, with core potentials from Cu on. The d block's outer cores and the heavier p block's d shells are correlated, and other cores are frozen. On 14 small reactions of ours, the local approximation was 0.014 eV (0.6% of their mean size) from canonical CCSD(T) on average, and at most 0.04 eV (3%), and bound every complex a little too weakly.", "water": "With outer waters, a water molecule's chemical potential is the step from (H₂O)₁₂ to (H₂O)₁₃, by the means of about 16 searches of each. Without them, it's that of one molecule in the continuum, at 55.34 mol/L.", "properties": "Charges, spins and Wiberg's bond orders are of ωB97M-V's orbitals in SMD, in intrinsic atomic orbitals that are built on the free atoms' Hartree–Fock orbitals. The frontier levels are that calculation's too, where the lowest empty one is often a diffuse state, and the dipole is about the centre of mass.", "tests": "Of 464 species that were searched again with twice the starts, 13 came out over 14 kJ/mol lower with outer waters, which is 2.5 powers of ten in a constant, and 13 as much higher. The largest fall was 25 kJ/mol. Of 925 searches of outer waters on ions that had several, 1 ended over 25 kJ/mol above their middle one, or the lower of two. Such a stray is left out, but wouldn't be noticed in a complex with a ligand, which nearly always has only one. In 189 reactions with no outer waters, ωB97M-V/def2-QZVPPD was 2.9 kJ/mol from the main method on average (4.2% of their free energies' mean size). In 189 reactions with no outer waters, ωB97M-V by Psi4 was 0.9 kJ/mol from the main method on average (1.3% of their free energies' mean size).", "runs": "The runs below include those on rival forms, whose warnings needn't apply to the forms that are used."}, "doubts": ["Some of these results are doubtful; see the notes after them."], "results": [{"model": "with 12 outer waters", "equation": "[Si(H₃SiO₄)(OH)₃] + H₄SiO₄ ⇌ [Si(H₃SiO₄)₂(OH)₂] + H₂O", "known_error": "We found too few measured constants of this sort to check it. As a rough guide, this is the check of our binding constants. Against 553 binding constants that were measured, or follow from measured constants, ωB97M-V's values with 12 outer waters were 2.5 powers of ten off on average (50% of their mean size), with a mean error of +1.8.", "scatter": "Independent searches of one solute's outer waters scatter by about 6 kJ/mol, which here is a standard deviation of about 1.5 in the value.", "log₁₀ K of exchange": {"ωB97M-V": 1.0, "PBE0-D3(BJ)": 0.6, "r²SCAN-D4": 0.3, "CCSD(T)": 0.9}, "agreement": "The 4 methods agree in sign, and span 0.7, or 70% of ωB97M-V's value. They share the structures and the model of the water, whose errors aren't in that spread."}, {"model": "with no outer waters", "equation": "[Si(H₃SiO₄)(OH)₃] + H₄SiO₄ ⇌ [Si(H₃SiO₄)₂(OH)₂] + H₂O", "known_error": "We found too few measured constants of this sort to check it. As a rough guide, this is the check of our binding constants. Against 553 binding constants that were measured, or follow from measured constants, ωB97M-V's values with no outer waters were 9.3 powers of ten off on average (185% of their mean size), with a mean error of +9.3.", "log₁₀ K of exchange": {"ωB97M-V": 1.1, "PBE0-D3(BJ)": 1.6, "r²SCAN-D4": 1.4, "LC-ωPBE-D3(BJ)": 1.4, "CCSD(T)": 1.0}, "agreement": "The 5 methods agree in sign, and span 0.6, or 55% of ωB97M-V's value. They share the structures and the model of the water, whose errors aren't in that spread.", "in_another_continuum": {"ωB97M-V in C-PCM": 1.5}}], "free_energy's_parts_kJ_per_mol": {"ωB97M-V energy in a vacuum": -49.6, "ωB97M-V SMD solvation": 11.2, "B3LYP-D4 nuclear motion, with spin and symmetry": 32.2, "total with no outer waters": -6.1, "ωB97M-V change to the model with outer waters": 0.5, "total with 12 outer waters": -5.6}, "species": [{"species": "[Si(H₃SiO₄)(OH)₃]", "spin": "singlet", "coordination_number": 4, "shape": "tetrahedral", "bonds_to_the_centre": [{"donor": "O of H₃SiO₄", "B3LYP-D4_lengths_Å": [1.619], "ωB97M-V_bond_orders": [0.71]}, {"donor": "OH", "B3LYP-D4_lengths_Å": [1.631, 1.636, 1.636], "ωB97M-V_bond_orders": [0.76, 0.75, 0.75]}], "ωB97M-V_charges_e": {"Si": 1.97, "H₃SiO₄": -0.51, "OH, on average": -0.49}, "the_ligands'_movable_protons_are_on": {"O": 3}, "most_positive_proton": {"on": "O", "ωB97M-V_charge_e": 0.428, "B3LYP-D4_bond_length_Å": 0.969}, "ωB97M-V_levels_eV": {"highest filled": -11.581, "lowest empty": 0.48}, "ωB97M-V_dipole_D": 4.93, "ωB97M-V_SMD_solvation_energy_kJ_per_mol": -107.7, "CCSD_T1_diagnostic": 0.0112, "B3LYP-D4_zero_point_energy_kJ_per_mol": 236.9, "symmetry_number": 3, "searched": {"relaxations by the learned potential": 660, "constitutions ranked by DFT": 23, "forms that DFT began to relax": 6}, "its_clusters_with_outer_waters": [{"hydrogen_bonds_given_to_the_outer_waters": 6, "hydrogen_bonds_taken_from_them": 5, "ωB97M-V_charge_on_them_e": 0.29, "B3LYP-D4_bonds_to_the_centre_Å": {"O of H₃SiO₄": [1.628], "OH": [1.627, 1.629, 1.642]}, "ωB97M-V_chemical_potential_less_that_with_no_outer_waters_kJ_per_mol": -5.8}]}, {"species": "H₄SiO₄", "spin": "singlet", "the_ligands'_movable_protons_are_on": {"O": 4}, "most_positive_proton": {"on": "O", "ωB97M-V_charge_e": 0.428, "B3LYP-D4_bond_length_Å": 0.969}, "ωB97M-V_most_negative_donor's_charge_e": -0.92, "ωB97M-V_levels_eV": {"highest filled": -11.719, "lowest empty": 0.585}, "ωB97M-V_dipole_D": 0.04, "ωB97M-V_SMD_solvation_energy_kJ_per_mol": -61.8, "CCSD_T1_diagnostic": 0.011, "B3LYP-D4_zero_point_energy_kJ_per_mol": 146.7, "symmetry_number": 2, "searched": {"relaxations by the learned potential": 176, "constitutions ranked by DFT": 1, "forms that DFT began to relax": 5}, "its_clusters_with_outer_waters": [{"hydrogen_bonds_given_to_the_outer_waters": 4, "hydrogen_bonds_taken_from_them": 5, "ωB97M-V_charge_on_them_e": 0.13, "ωB97M-V_chemical_potential_less_that_with_no_outer_waters_kJ_per_mol": 3.9}, {"hydrogen_bonds_given_to_the_outer_waters": 4, "hydrogen_bonds_taken_from_them": 5, "ωB97M-V_charge_on_them_e": 0.13, "ωB97M-V_chemical_potential_less_that_with_no_outer_waters_kJ_per_mol": 3.7}, {"hydrogen_bonds_given_to_the_outer_waters": 4, "hydrogen_bonds_taken_from_them": 5, "ωB97M-V_charge_on_them_e": 0.12, "ωB97M-V_chemical_potential_less_that_with_no_outer_waters_kJ_per_mol": 6.5}]}, {"species": "[Si(H₃SiO₄)₂(OH)₂]", "spin": "singlet", "coordination_number": 4, "shape": "tetrahedral", "bonds_to_the_centre": [{"donor": "O of H₃SiO₄", "B3LYP-D4_lengths_Å": [1.626, 1.627], "ωB97M-V_bond_orders": [0.7, 0.7]}, {"donor": "OH", "B3LYP-D4_lengths_Å": [1.629, 1.629], "ωB97M-V_bond_orders": [0.77, 0.77]}], "ωB97M-V_charges_e": {"Si": 1.98, "H₃SiO₄, on average": -0.51, "OH, on average": -0.48}, "the_ligands'_movable_protons_are_on": {"O": 6}, "most_positive_proton": {"on": "O", "ωB97M-V_charge_e": 0.431, "B3LYP-D4_bond_length_Å": 0.97}, "ωB97M-V_levels_eV": {"highest filled": -11.533, "lowest empty": 0.442}, "ωB97M-V_dipole_D": 3.03, "ωB97M-V_SMD_solvation_energy_kJ_per_mol": -127.4, "CCSD_T1_diagnostic": 0.0114, "B3LYP-D4_zero_point_energy_kJ_per_mol": 332.7, "symmetry_number": 2, "searched": {"relaxations by the learned potential": 924, "constitutions ranked by DFT": 31, "forms that DFT began to relax": 7}, "B3LYP-D4_harmonic_wavenumbers_cm⁻¹": "28 43 75 77 114 125 170 180 200 222 228 238 247 263 277 295 308 320 340 352 353 368 390 394 396 435 461 564 592 614 653 773 786 793 800 807 830 878 901 908 910 928 937 941 950 1028 1066 1077 1107 3525 3546 3788 3790 3804 3809 3812 3814", "B3LYP-D4_atoms_Å": "Si 0.000 0.000 0.000; O -0.692 -0.925 1.145; Si -0.931 -2.425 1.729; O -1.272 -3.486 0.543; O -2.219 -2.499 2.716; O 0.493 -2.775 2.482; O 1.206 -0.834 -0.704; Si 2.109 -2.183 -0.658; O 1.058 -3.389 -1.060; O 2.751 -2.449 0.817; O 3.310 -1.974 -1.732; O 0.699 1.327 0.635; O -1.189 0.353 -1.056; H 2.105 -2.617 1.538; H 0.572 -3.618 2.956; H 4.042 -2.608 -1.774; H -2.247 -1.956 3.518; H -0.571 -3.594 -0.136; H 1.390 -4.300 -1.096; H 0.141 2.023 1.013; H -1.010 0.959 -1.792", "its_clusters_with_outer_waters": [{"hydrogen_bonds_given_to_the_outer_waters": 6, "hydrogen_bonds_taken_from_them": 5, "ωB97M-V_charge_on_them_e": 0.33, "B3LYP-D4_bonds_to_the_centre_Å": {"O of H₃SiO₄": [1.627, 1.637], "OH": [1.624, 1.628]}, "ωB97M-V_chemical_potential_less_that_with_no_outer_waters_kJ_per_mol": -9.6}], "the_first_cluster's_B3LYP-D4_atoms_Å": "Si 0.000 0.000 0.000; O -0.866 -1.042 0.902; Si -1.266 -2.549 1.369; O -1.184 -3.574 0.083; O -2.779 -2.536 1.951; O -0.167 -2.997 2.495; O 1.537 -0.556 -0.091; Si 2.298 -1.988 0.097; O 1.401 -3.120 -0.673; O 2.411 -2.346 1.695; O 3.796 -1.869 -0.527; O -0.009 1.445 0.740; O -0.625 0.114 -1.499; H 1.546 -2.503 2.146; H 0.093 -3.968 2.581; H 4.312 -2.730 -0.506; H -3.310 -1.723 1.734; H -0.295 -3.536 -0.350; H 1.842 -3.842 -1.207; H -0.835 1.656 1.271; H -0.184 -0.409 -2.237; O -0.971 -6.337 0.577; H -1.148 -5.405 0.321; H -0.571 -6.741 -0.208; O -2.244 1.810 2.115; H -2.892 1.126 1.813; H -2.678 2.661 1.952; O 3.337 -1.195 -3.201; H 3.650 -1.349 -2.281; H 3.848 -0.444 -3.539; O 0.664 -5.493 2.640; H 1.607 -5.430 2.377; H 0.193 -5.916 1.884; O 2.668 -4.941 -2.115; H 2.260 -5.808 -2.260; H 2.829 -4.548 -3.016; O -3.925 -0.205 1.218; H -4.875 -0.074 1.358; H -3.794 -0.210 0.231; O 4.794 -4.346 -0.420; H 4.153 -4.718 -1.067; H 4.459 -4.659 0.449; O -3.375 -0.321 -1.434; H -2.412 -0.143 -1.539; H -3.817 0.346 -1.980; O 3.409 -4.934 2.005; H 3.164 -3.982 2.046; H 3.958 -5.092 2.788; O 3.206 -3.659 -4.421; H 2.455 -3.627 -5.034; H 3.286 -2.742 -4.066; O 0.568 -1.244 -3.416; H 1.549 -1.177 -3.332; H 0.377 -2.187 -3.294; O 2.291 1.985 2.268; H 2.106 2.771 2.802; H 1.468 1.836 1.754"}], "notes_on_the_results": {"doubts": ["[Si(H₃SiO₄)(OH)₃]: In a cluster with outer waters: It has an imaginary wavenumber of 107i cm⁻¹, which was counted as real, so it may not be a minimum."]}, "run_times": ["a search by a learned potential (OrbMol-v2, with a cheap continuum), with single points by B3LYP-D4 in C-PCM water in PySCF, 2 runs (21 to 27 atoms): 140 to 261 s each on 16 vCPUs (AMD EPYC).", "relaxation of the likeliest forms by B3LYP-D4 in C-PCM water, in PySCF, 3 runs (15 to 21 atoms): 139 to 769 s each on 8 vCPUs (AMD EPYC).", "a search by a learned potential (OrbMol-v2, with a cheap continuum), with single points and forces by B3LYP-D4 in C-PCM water in PySCF, 4 runs (21 to 27 atoms): 167 to 486 s each on 16 vCPUs (AMD EPYC).", "a search by a learned potential (OrbMol-v2, with a cheap continuum), with single points by B3LYP-D4 in C-PCM water in PySCF, 2 runs (3 to 9 atoms): 18 to 60 s each on 8 vCPUs (AMD EPYC).", "relaxation of the likeliest forms by B3LYP-D4 in C-PCM water, in PySCF, 2 runs (3 to 9 atoms): 17 to 154 s each on 4 vCPUs (AMD EPYC).", "vibrations by B3LYP-D4 in C-PCM water, in PySCF, 2 runs (3 to 9 atoms): 5 to 172 s each on 4 vCPUs (AMD EPYC).", "def2-TZVPD single points in PySCF, in four functionals in SMD water, and in ωB97M-V also in C-PCM and a vacuum, 14 runs (3 to 21 atoms): 11 to 866 s each on 4 vCPUs (AMD EPYC, Intel Xeon).", "vibrations by B3LYP-D4 in C-PCM water, in PySCF, 2 runs (15 to 21 atoms): 220 to 579 s each on 16 vCPUs (AMD EPYC, Intel Xeon).", "a search for forms with more bound waters by a learned potential (OrbMol-v2, with a cheap continuum), with single points by B3LYP-D4 in C-PCM water in PySCF, 2 runs (21 to 27 atoms): 67 to 176 s each on 8 vCPUs (AMD EPYC, Intel Xeon).", "a search of outer waters by a learned potential (OrbMol-v2, with a cheap continuum), 5 runs (45 to 57 atoms): 722 to 1,033 s each on 32 vCPUs (AMD EPYC).", "relaxation with outer waters by B3LYP-D4 in C-PCM water, in PySCF, 4 runs (45 to 51 atoms): 342 to 766 s each on 16 vCPUs (AMD EPYC).", "vibrations with outer waters by B3LYP-D4 in C-PCM water, in PySCF, 8 runs (45 to 57 atoms): 1,294 to 2,102 s each on 32 vCPUs (AMD EPYC, Intel Xeon).", "def2-TZVPD single points in PySCF, in three functionals in SMD water, 4 runs (45 to 51 atoms): 561 to 947 s each on 16 vCPUs (AMD EPYC, Intel Xeon).", "relaxation of the likeliest forms by B3LYP-D4 in C-PCM water, in PySCF (24 atoms): 318 s on 16 vCPUs (AMD EPYC).", "relaxation with outer waters by B3LYP-D4 in C-PCM water, in PySCF (57 atoms): 1,033 s on 32 vCPUs (AMD EPYC).", "def2-TZVPD single points in PySCF, in three functionals in SMD water (57 atoms): 1,013 s on 32 vCPUs (AMD EPYC)."]}